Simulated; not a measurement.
{"formula": "La2Ni2In", "space_group": "Pbam", "property": "plasma frequency and Fermi velocity", "method": {"name": "r²SCAN", "program": "The DFT code and BoltzTraP2 26.3.1", "known_error": "In our tests on 28 metals, its plasma frequencies missed the measured ones by 13% in the median and were mostly too high, most of all in the magnets Fe and FeSn, at 1.7 and 2.6 times the measured."}, "notes": ["BoltzTraP2 interpolated the bands from 580 irreducible k-points. The sums over the Fermi surface are at 300 K, without spin–orbit coupling. The plasma frequency is Drude's, unscreened. All electrons are taken to have one mean free path λ, which isn't calculated. Correlations that make electrons heavier are left out."], "values": {"plasma_frequency_eV": 2.77, "rms_fermi_velocity_1e5_m_per_s": 3.31, "resistivity_times_mean_free_path_1e-16_ohm_m2": 22.5, "lowest_plasma_frequency_eV": 2.11, "highest_plasma_frequency_eV": 3.54, "resistivity_times_mean_free_path_along_best_axis_1e-16_ohm_m2": 14.9, "resistivity_times_mean_free_path_along_worst_axis_1e-16_ohm_m2": 34.8}, "structure": {"cell": {"a": 7.619, "b": 15.439, "c": 3.889}, "sites": [["La", "4g", 0.1099, 0.2162, 0], ["La", "4g", 0.2445, 0.9641, 0], ["Ni", "4h", 0.0551, 0.0744, 0.5], ["Ni", "4h", 0.1912, 0.8185, 0.5], ["In", "4h", 0.0737, 0.6284, 0.5]], "relaxed_in": "r²SCAN", "starting_structure": "a calculated one from the Materials Project"}, "ground_state": {"method": "r²SCAN", "program": "dft", "energy_above_hull_meV_per_atom": 0, "magnetic_order": "none"}, "notes_on_the_results": {"notes": ["The plasma frequency is 3.54 eV along c, 2.47 along b and 2.11 along a, with a root mean square of 2.77.", "The resistivity times λ is 14.9 × 10⁻¹⁶ Ω m² along c, 26.9 along b and 34.8 along a, with a harmonic mean of 22.5."]}, "run_times": {"this_property": ["r²SCAN single point with band energies, 7 runs (20 atoms, 96 k-points): from 27 s (bands at 44 k-points) to 89 s (bands at 320 k-points) on 16 vCPUs, summing to 7.2 min.", "BoltzTraP2, band interpolation and Boltzmann transport, 4 runs (20 atoms): from 3 s (16 bands, 44 irreducible k-points) to 7 s (18 bands, 580 irreducible k-points) on 4 vCPUs (AMD EPYC), summing to 17 s.", "Together these used 2.0 vCPU-hours."]}}